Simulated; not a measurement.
{"formula": "La21Mn8Sn7C12", "space_group": "Fm-3m", "property": "orbital make-up of the electronic states", "method": {"name": "r²SCAN, with Löwdin's projections of the states", "program": "our DFT code", "known_error": "In our tests on 61 crystals, our DFT code and VASP agreed within 0.05 eV on a centre and 1 point on a share nine times in ten, but another choice of orbitals often changes a share by 10 to 60% of itself, and typically moves a centre by 0.1 eV, or by 0.3 for an early metal's d and 0.7 for a metal's p."}, "notes": ["Our DFT code projects the states on free atoms' orbitals, made orthogonal by Löwdin's method, and our own script averages over energy, so counts and shares are approximate.", "A shell's centre is the mean energy of the middle 80% of its filled states, over all its element's atoms, and its marks are the means around their 10% and 90% points. Its count includes its share of the bonds, so a formally empty shell has one too.", "Energies are from the Fermi level, and states are counted down to −12 eV, or −17 for La 5d, Sn 5s, Sn 5p and C 2p. A shell may have gaps between its marks, so its centre is a mean and needn't be a level. Weight in a distant band can pull a mark far out, and the centre too.", "Densities of states are of both spins, and are converged to about 5%, except beside narrow peaks and in dips. Those at the Fermi level are averaged over about 0.1 eV, so beside a steep edge they take in its tail.", "The rest of the states lies in shells that aren't named, such as most elements' outer s, or in no orbital, as between the atoms. Most metals' empty p shells aren't projected on, so their neighbours' counts and shares take in part of that weight.", "The d shell of La is wide enough to take in part of the neighbours' states, so its weight in the filled states and at the Fermi level can be too high.", "The f shell of La is empty in the free atom, so its count is mixed in from other states, and its weight in the filled states and at the Fermi level depends much on the projection.", "These states are calculated without spin–orbit coupling, which would split Sn 5p.", "The remaining notes are on the crystal's structure and ground state.", "r²SCAN can give a metal moments that are too large, or that the real one lacks, and can choose the wrong order."], "caution": "The crystal's structure or ground state is in some doubt; see the notes after the results.", "structure": {"cell": {"a": 16.646}, "sites": [["La", "4a", 0, 0, 0], ["La", "32f", 0.1336, 0.1336, 0.1336], ["La", "48i", 0.5, 0.1678, 0.1678], ["Mn", "32f", 0.308, 0.308, 0.308], ["Sn", "4b", 0.5, 0.5, 0.5], ["Sn", "24e", 0.2092, 0, 0], ["C", "48g", 0.1109, 0.25, 0.25]], "relaxed_in": "r²SCAN", "starting_structure": "a measured one from the Crystallography Open Database"}, "values": {"filled_shells": {"La 5d": {"electrons_per_atom": 2.0, "centre_eV": -1.96, "lower_mark_eV": null, "upper_mark_eV": -0.3}, "La 4f": {"electrons_per_atom": 0.1, "centre_eV": -1.64, "lower_mark_eV": -5.3, "upper_mark_eV": -0.2}, "Mn 3d": {"electrons_per_atom": 5.6, "centre_eV": -2.78, "lower_mark_eV": -5.1, "upper_mark_eV": -0.9}, "Sn 5s": {"electrons_per_atom": 1.4, "centre_eV": -6.72, "lower_mark_eV": -7.0, "upper_mark_eV": -5.9}, "Sn 5p": {"electrons_per_atom": 3.2, "centre_eV": -1.29, "lower_mark_eV": -2.2, "upper_mark_eV": -0.6}, "C 2p": {"electrons_per_atom": 3.2, "centre_eV": -3.03, "lower_mark_eV": -4.4, "upper_mark_eV": -1.3}}, "states_at_the_fermi_level_per_eV_per_atom": 0.7, "mean_states_per_eV_per_atom_in_ranges_from_the_fermi_level": {"−1.5 to 0 eV": 0.74, "−0.3 to 0 eV": 0.6, "0 to 0.3 eV": 0.78, "0 to 1.5 eV": 0.77}, "shares_at_the_fermi_level_percent": {"La 5d": 58, "Mn 3d": 18, "C 2p": 7, "Sn 5p": 5, "La 4f": 5, "the rest": 8}, "states_at_the_fermi_level_per_eV_per_atom_of_its_element": {"La 5d": 0.92, "La 4f": 0.075, "Mn 3d": 0.74, "Sn 5s": 0.007, "Sn 5p": 0.25, "C 2p": 0.19}}, "ground_state": {"method": "r²SCAN", "program": "our DFT code", "energy_above_hull_meV_per_atom": 0, "magnetic_order": "antiferromagnetic", "kind_of_order_is_decided_in_this_method": false}, "notes_on_the_results": {"notes": ["Part of La 5d lies far down, among the s bands, which pull its lower mark down to −6.9 eV, so that isn't given as a value.", "Within 1.5 eV of the Fermi level the density of states, per eV and atom and averaged over about 0.1 eV, is highest (1.45) at +1.30 eV. Within 1.5 eV of the Fermi level it is lowest (0.31) at +1.05 eV.", "The remaining notes are on the crystal's structure and ground state.", "The magnetic order is undecided, since the lowest states are too close to rank with confidence.", "Against the structure on which the magnetic orders were first compared, the lowest one's relaxation shifts atoms by up to 0.06 Å."]}, "run_times": {"this_property": ["Our DFT code, r²SCAN single point with density of states (48 atoms, 4×4×4 k-mesh, 7×7×7 k-mesh for the density of states, spin-polarised): 10 min on 16 vCPUs (AMD EPYC)."]}}